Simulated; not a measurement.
{"formula": "SrHfSi3O9", "space_group": "P-6c2", "property": "dielectric response", "method": {"name": "r²SCAN perturbation theory, at 0 K", "program": "dft", "known_error": "In our tests against measurements, in r²SCAN, electronic permittivities under 5, in transition metals' compounds, were typically 10% off (4 crystals), and static ones under 20 were 4% off (85, mostly measured at room temperature)."}, "notes": ["The indices and the reflectance, at normal incidence, hold well below the gap and above the vibrations, and the polarisability is by Clausius and Mossotti's relation. A single permittivity is a mean over directions, and the single index and the reflectance follow from the mean electronic permittivity. The principal indices are listed lowest first, and the birefringence is their spread.", "Tensors have x along a and y in the plane of a and b, and a Born tensor is that of the atom at its site's listed position, with a row for each direction of the field. An element's sites are numbered in the structure's order.", "The listed frequencies are harmonic, at Γ and transverse, with each degenerate set given once. Stability away from Γ wasn't calculated.", "The static permittivity is for a cell that keeps its shape, so it leaves out any part from a piezoelectric strain.", "The values leave out spin–orbit coupling.", "The remaining notes are on the crystal's structure and ground state.", "The gap in r²SCAN is typically 20 to 30% too narrow, by our tests."], "structure": {"cell": {"a": 6.622, "c": 10.036}, "sites": [["Sr", "2a", 0, 0, 0], ["Hf", "2c", "1/3", "2/3", 0], ["Si", "6k", 0.4333, 0.052, 0.25], ["O", "6k", 0.419, 0.2912, 0.25], ["O", "12l", 0.0877, 0.394, 0.1157]], "relaxed_in": "r²SCAN", "starting_structure": "a guess, made by putting other elements into another crystal's structure, and relaxing or resizing it with learned potentials"}, "values": {"static_permittivity": 8.32, "electronic_permittivity": 2.78, "ionic_permittivity": 5.54, "refractive_index": 1.67, "principal_refractive_indices": [1.663, 1.663, 1.677], "birefringence": 0.015, "reflectance_below_the_gap": 0.063, "electronic_polarisability_Å3_per_formula_unit": 16.9, "static_permittivity_tensor": [[8.34, 0, 0], [0, 8.34, 0], [0, 0, 8.28]], "electronic_permittivity_tensor": [[2.77, 0, 0], [0, 2.77, 0], [0, 0, 2.81]], "born_charges_e": [{"site": "Sr", "mean": 2.55, "tensor": [[2.74, 0, 0], [0, 2.74, 0], [0, 0, 2.16]]}, {"site": "Hf", "mean": 4.84, "tensor": [[4.63, 0, 0], [0, 4.63, 0], [0, 0, 5.26]]}, {"site": "Si", "mean": 3.34, "tensor": [[2.81, -0.05, 0], [0.38, 3.76, 0], [0, 0, 3.43]]}, {"site": "O1", "mean": -1.78, "tensor": [[-1.4, 0.46, 0], [0.27, -2.78, 0], [0, 0, -1.15]]}, {"site": "O2", "mean": -2.01, "tensor": [[-1.65, -0.35, 0.72], [-0.38, -2.01, 0.45], [0.76, 0.56, -2.38]]}], "infrared_active_frequencies_cm-1": [83, 124, 155, 174, 202, 233, 301, 317, 359, 372, 389, 449, 453, 539, 764, 766, 922, 934, 941, 1050, 1052], "permittivity_that_each_adds": [0.43, 1.49, 0.16, 0.11, 0.54, 0.85, 0.0, 0.11, 0.1, 0.45, 0.0, 0.31, 0.1, 0.0, 0.22, 0.01, 0.15, 0.34, 0.01, 0.03, 0.13], "other_optical_frequencies_cm-1": [79, 84, 122, 147, 162, 164, 187, 196, 221, 239, 257, 264, 313, 331, 367, 391, 437, 491, 502, 511, 534, 574, 580, 588, 640, 646, 950, 967, 992, 1004, 1012, 1039, 1121], "highest_polar_longitudinal_frequency_cm-1": 1123}, "ground_state": {"method": "r²SCAN", "program": "dft", "energy_above_hull_meV_per_atom": 2, "magnetic_order": "none"}, "notes_on_the_results": {"notes": ["Of the 5.54 that the ions add to the mean permittivity, 1.49 comes from the vibration at 124 cm⁻¹ (kinetic energy 81% Sr), 0.85 from that at 233 cm⁻¹ (61% O and 33% Hf) and 0.54 from that at 202 cm⁻¹ (49% Hf, 31% O and 19% Si). The lowest vibration that adds 0.1 or more is at 83 cm⁻¹ (80% Sr and 14% Hf), and adds 0.43. The polar vibrations' mean frequency, weighted by what each adds and taken over inverse squares, is 164 cm⁻¹.", "The lowest optical vibration's kinetic energy is 70% Sr and 18% Hf, and the highest one's 62% O and 38% Si."]}, "run_times": {"this_property": ["r²SCAN DFPT Γ-point phonons, permittivity and Born charges with their ground state (28 atoms, 48 k-points, further k-points of its own for the field's response): 80 s on 16 vCPUs (AMD EPYC)."]}}